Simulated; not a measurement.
{"series": "Ions by the loss of CO from M(C2H4)(CO)2, in the gas", "what_changes": "the central atom, M", "about": "These values are gathered from the members' own records, and the series may have further members that aren't given here. A pair of members is compared in the methods that have both. The methods disagree on it if two put it in opposite orders, each by more than any stated margin, and it's otherwise too close to tell if one is within that margin. Signs are counted likewise. A percentage is null where the mean size is within the margin. Agreement between methods doesn't show that they're right.", "quantities": [{"quantity": "the threshold at 0 K of dissociative ionisation, in eV", "methods_and_checks": ["A threshold is the least energy that an electron has to bring for the parts at rest, with no barrier or resonance calculated, and a negative one means that the step gives out energy. Single points in PySCF, in a triple-zeta basis with diffuse functions (quadruple zeta for CCSD(T)), on ωB97X-D3(BJ) structures, with a shared spin–orbit shift and, unless the value is vertical, zero-point energy. A member may never have been made. Each ion has the lowest form that any start reached. Other isomers weren't searched for, and may lie lower. The check that follows covers only the members that are marked as within it. On 16 measured thresholds of dissociative ionisation (of halomethanes, three hydrides and three carbonyls), ωB97M-V is off by a mean of 0.25 eV (2.1%), which passes the limit of 3% that was set beforehand, as do its trends."], "members": [{"member": "e⁻ + Mo(C2H4)(CO)2 → Mo(C2H4)(CO)⁺ + CO + 2 e⁻", "note": "The methods disagree on the spin of Mo(C2H4)(CO)⁺: the quartet is lower in PBE0-D3(BJ) and r²SCAN-D4, by up to 0.10 eV. The relaxed Mo(C2H4)(CO)⁺ is taken as the sextet in every method. CCSD(T) is unsure, since its triples move it by 1.06 eV for this value.", "ωB97M-V": 8.2, "PBE0-D3(BJ)": 8.82, "r²SCAN-D4": 9.1, "B2GP-PLYP-D3(BJ)": 8.98, "CCSD(T)": 8.54}, {"member": "e⁻ + Ru(C2H4)(CO)2 → Ru(C2H4)(CO)⁺ + CO + 2 e⁻", "note": "ωB97M-V is 0.40 eV from CCSD(T) for this value, so the main value is unsure.", "ωB97M-V": 8.52, "PBE0-D3(BJ)": 8.95, "r²SCAN-D4": 9.18, "B2GP-PLYP-D3(BJ)": 9.25, "CCSD(T)": 8.92}, {"member": "e⁻ + Ni(C2H4)(CO)2 → Ni(C2H4)(CO)⁺ + CO + 2 e⁻", "note": "ωB97M-V is 0.81 eV from CCSD(T) for this value, so the main value is unsure. CCSD(T) is unsure, since its triples move it by 1.31 eV for this value.", "ωB97M-V": 8.23, "PBE0-D3(BJ)": 8.65, "r²SCAN-D4": 9.65, "B2GP-PLYP-D3(BJ)": 10.25, "CCSD(T)": 9.03}, {"member": "e⁻ + Pt(C2H4)(CO)2 → Pt(C2H4)(CO)⁺ + CO + 2 e⁻", "ωB97M-V": 9.33, "PBE0-D3(BJ)": 9.8, "r²SCAN-D4": 10.15, "B2GP-PLYP-D3(BJ)": 9.87, "CCSD(T)": 9.64}], "agreement": {"margin": 0.05, "all methods": {"on_each_member's_sign": {"agree": 4, "disagree": 0}, "on_each_pair's_order": {"agree": 3, "disagree": 3}}, "PBE0-D3(BJ) against ωB97M-V": {"on_each_member's_sign": {"agree": 4, "disagree": 0}, "on_each_pair's_order": {"agree": 5, "disagree": 0, "too_close_to_tell": 1}, "mean_difference": 0.485, "mean_absolute_difference_as_percent_of_the_mean_size": 5.7, "mean_absolute_difference_in_changes_between_members_as_percent_of_their_mean_size": 17.4}, "r²SCAN-D4 against ωB97M-V": {"on_each_member's_sign": {"agree": 4, "disagree": 0}, "on_each_pair's_order": {"agree": 4, "disagree": 1, "too_close_to_tell": 1}, "mean_difference": 0.95, "mean_absolute_difference_as_percent_of_the_mean_size": 11.1, "mean_absolute_difference_in_changes_between_members_as_percent_of_their_mean_size": 64.1}, "B2GP-PLYP-D3(BJ) against ωB97M-V": {"on_each_member's_sign": {"agree": 4, "disagree": 0}, "on_each_pair's_order": {"agree": 3, "disagree": 2, "too_close_to_tell": 1}, "mean_difference": 1.02, "mean_absolute_difference_as_percent_of_the_mean_size": 11.9, "mean_absolute_difference_in_changes_between_members_as_percent_of_their_mean_size": 122.0}, "CCSD(T) against ωB97M-V": {"on_each_member's_sign": {"agree": 4, "disagree": 0}, "on_each_pair's_order": {"agree": 4, "disagree": 1, "too_close_to_tell": 1}, "mean_difference": 0.462, "mean_absolute_difference_as_percent_of_the_mean_size": 5.4, "mean_absolute_difference_in_changes_between_members_as_percent_of_their_mean_size": 41.6}}}, {"quantity": "the threshold at 0 K of dissociative attachment, with the electron on what remains, in eV", "methods_and_checks": ["A threshold is the least energy that an electron has to bring for the parts at rest, with no barrier or resonance calculated, and a negative one means that the step gives out energy. Single points in PySCF, in a triple-zeta basis with diffuse functions (quadruple zeta for CCSD(T)), on ωB97X-D3(BJ) structures, with a shared spin–orbit shift and, unless the value is vertical, zero-point energy. A member may never have been made. Each ion has the lowest form that any start reached. Other isomers weren't searched for, and may lie lower. Thresholds of attachment aren't checked against measurements."], "members": [{"member": "e⁻ + Mo(C2H4)(CO)2 → Mo(C2H4)(CO)⁻ + CO", "note": "The methods disagree on the spin of Mo(C2H4)(CO)⁻: the sextet is lower in ωB97M-V, by up to 0.02 eV. The relaxed Mo(C2H4)(CO)⁻ is taken as the doublet in every method. The methods disagree on the spin of Mo(C2H4)(CO)⁻: the quartet is lower in PBE0-D3(BJ), by up to 0.03 eV. The relaxed Mo(C2H4)(CO)⁻ is taken as the doublet in every method.", "ωB97M-V": 1.23, "PBE0-D3(BJ)": 1.44, "r²SCAN-D4": 1.43, "B2GP-PLYP-D3(BJ)": 1.46, "CCSD(T)": 1.12}, {"member": "e⁻ + Ru(C2H4)(CO)2 → Ru(C2H4)(CO)⁻ + CO", "note": "In the reference determinant of B2GP-PLYP-D3(BJ), Ru(C2H4)(CO)⁻ is a mixture of spins (⟨S²⟩ is 0.95, against 0.75 for a pure doublet), which makes B2GP-PLYP-D3(BJ) less sure.", "ωB97M-V": 0.62, "PBE0-D3(BJ)": 0.9, "r²SCAN-D4": 0.97, "B2GP-PLYP-D3(BJ)": 0.9, "CCSD(T)": 0.62}, {"member": "e⁻ + Ni(C2H4)(CO)2 → Ni(C2H4)(CO)⁻ + CO", "note": "The double hybrid lies 1.73 eV outside the other functionals' range for this value. Either side may be wrong, as where one determinant describes a species badly. In the reference determinant of CCSD(T), Ni(C2H4)(CO)⁻ is a mixture of spins (⟨S²⟩ is 1.06, against 0.75 for a pure doublet), which makes CCSD(T) and B2GP-PLYP-D3(BJ) less sure.", "ωB97M-V": 1.12, "PBE0-D3(BJ)": 1.19, "r²SCAN-D4": 1.33, "B2GP-PLYP-D3(BJ)": 3.06, "CCSD(T)": 1.32}, {"member": "e⁻ + Pt(C2H4)(CO)2 → Pt(C2H4)(CO)⁻ + CO", "ωB97M-V": 0.66, "PBE0-D3(BJ)": 0.72, "r²SCAN-D4": 0.72, "B2GP-PLYP-D3(BJ)": 0.72, "CCSD(T)": 0.53}], "agreement": {"margin": 0.05, "all methods": {"on_each_member's_sign": {"agree": 4, "disagree": 0}, "on_each_pair's_order": {"agree": 4, "disagree": 1, "too_close_to_tell": 1}}, "PBE0-D3(BJ) against ωB97M-V": {"on_each_member's_sign": {"agree": 4, "disagree": 0}, "on_each_pair's_order": {"agree": 5, "disagree": 0, "too_close_to_tell": 1}, "mean_difference": 0.155, "mean_absolute_difference_as_percent_of_the_mean_size": 17.1, "mean_absolute_difference_in_changes_between_members_as_percent_of_their_mean_size": 34.9}, "r²SCAN-D4 against ωB97M-V": {"on_each_member's_sign": {"agree": 4, "disagree": 0}, "on_each_pair's_order": {"agree": 5, "disagree": 0, "too_close_to_tell": 1}, "mean_difference": 0.205, "mean_absolute_difference_as_percent_of_the_mean_size": 22.6, "mean_absolute_difference_in_changes_between_members_as_percent_of_their_mean_size": 38.4}, "B2GP-PLYP-D3(BJ) against ωB97M-V": {"on_each_member's_sign": {"agree": 4, "disagree": 0}, "on_each_pair's_order": {"agree": 4, "disagree": 1, "too_close_to_tell": 1}, "mean_difference": 0.627, "mean_absolute_difference_as_percent_of_the_mean_size": 69.1, "mean_absolute_difference_in_changes_between_members_as_percent_of_their_mean_size": 248.5}, "CCSD(T) against ωB97M-V": {"on_each_member's_sign": {"agree": 4, "disagree": 0}, "on_each_pair's_order": {"agree": 4, "disagree": 1, "too_close_to_tell": 1}, "mean_difference": -0.01, "mean_absolute_difference_as_percent_of_the_mean_size": 12.1, "mean_absolute_difference_in_changes_between_members_as_percent_of_their_mean_size": 48.0}}}]}